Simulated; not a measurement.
{"formula": "C13H14N2O3S", "space_group": "P-1", "property": "relaxed structure and formation energy", "method": {"name": "r²SCAN+rVV10", "program": "dft", "known_error": "On molecular and organic crystals with hydrogen in our tests, none with a Hubbard U, it put 14 formation energies 0.1 eV per atom below their measured enthalpies, and made volumes 5% too small, on average. Its competing phases and elements may have used any of our builds. Put on one zero, their energies agreed within 0.13 meV per atom in nine of ten, but about one magnetic run in fifty ended in another state."}, "notes": ["The hull is built from a list of measured and predicted phases of these elements, in the same method. Most of those were relaxed by a learned potential and then loosely by DFT, which in a few left the potential's cell as it was.", "The formation energy leaves out zero-point energy, which matters with so much hydrogen, and in our tests those of compounds rich in N–H bonds lay 0.06 to 0.19 eV per atom below their measured enthalpies.", "The cohesive energy is relative to free atoms, and not to free molecules.", "An organic compound can lie far above the hull and still keep, since its bonds change only over high barriers.", "The groups are judged by their atoms' distances, and leave out bonds to metals.", "A label such as C1 counts that element's sites, in the structure's order.", "The formation energy is relative to graphite, H₂ molecules, O₂ molecules, N₂ molecules and orthorhombic S₈.", "Our list of phases has no other structure of this formula, so none was compared.", "In a crystal of molecules, the gap in r²SCAN+rVV10 was typically 35 to 45% narrower than by G₀W₀ in our tests."], "structure": {"cell": {"a": 4.843, "b": 11.437, "c": 12.264, "alpha": 114.03, "beta": 89.31, "gamma": 95.27}, "sites": [["C", "2i", 0.0201, 0.3501, 0.247], ["C", "2i", 0.0201, 0.91, 0.1505], ["C", "2i", 0.0283, 0.5788, 0.8198], ["C", "2i", 0.1115, 0.8505, 0.4194], ["C", "2i", 0.1464, 0.5333, 0.2008], ["C", "2i", 0.2149, 0.906, 0.3321], ["C", "2i", 0.2349, 0.8169, 0.5875], ["C", "2i", 0.2344, 0.3905, 0.3319], ["C", "2i", 0.2462, 0.6178, 0.911], ["C", "2i", 0.3623, 0.5732, 0.285], ["C", "2i", 0.3743, 0.2475, 0.9568], ["C", "2i", 0.4059, 0.5024, 0.3513], ["C", "2i", 0.4257, 0.7243, 0.9458], ["H", "2i", 0.0443, 0.8494, 0.6336], ["H", "2i", 0.1087, 0.7383, 0.7688], ["H", "2i", 0.1216, 0.2146, 0.7803], ["H", "2i", 0.1138, 0.5879, 0.1483], ["H", "2i", 0.1828, 0.1011, 0.9976], ["H", "2i", 0.2107, 0.7126, 0.5386], ["H", "2i", 0.2382, 1.0109, 0.378], ["H", "2i", 0.2657, 0.5535, 0.9553], ["H", "2i", 0.2705, 0.3338, 0.3819], ["H", "2i", 0.4089, 0.8477, 0.6512], ["H", "2i", 0.4231, 0.877, 0.3045], ["H", "2i", 0.4264, 0.7924, 0.905], ["H", "2i", 0.4218, 0.4674, 0.5846], ["H", "2i", 0.5012, 0.6578, 0.2979], ["O", "2i", 0.1129, 0.2087, 0.588], ["O", "2i", 0.3009, 0.8761, 0.5056], ["O", "2i", 0.377, 0.3082, 0.8934], ["N", "2i", 0.0208, 0.8622, 0.2328], ["N", "2i", 0.1788, 0.1447, 0.9394], ["S", "2i", 0.2436, 0.0328, 0.153]], "relaxed_in": "r²SCAN+rVV10", "before_relaxation": {"source": "a measured one from the Crystallography Open Database", "space_group": "P-1", "cell": {"a": 4.992, "b": 11.72, "c": 12.542, "alpha": 113, "beta": 91.49, "gamma": 96.26}, "sites": [["C", "2i", 0.0217, 0.3497, 0.2458], ["C", "2i", 0.0241, 0.9104, 0.1499], ["C", "2i", 0.0267, 0.5847, 0.822], ["C", "2i", 0.1151, 0.8484, 0.4111], ["C", "2i", 0.1476, 0.5223, 0.1957], ["C", "2i", 0.2231, 0.9024, 0.3278], ["C", "2i", 0.2292, 0.8177, 0.5806], ["C", "2i", 0.2365, 0.3923, 0.3298], ["C", "2i", 0.2446, 0.6266, 0.9136], ["C", "2i", 0.3621, 0.5641, 0.279], ["C", "2i", 0.3735, 0.2429, 0.9572], ["C", "2i", 0.4055, 0.4992, 0.3466], ["C", "2i", 0.4258, 0.7281, 0.9454], ["H", "2i", 0.0688, 0.848, 0.6159], ["H", "2i", 0.0903, 0.7234, 0.7651], ["H", "2i", 0.091, 0.204, 0.787], ["H", "2i", 0.1196, 0.5672, 0.1504], ["H", "2i", 0.194, 0.112, 0.99], ["H", "2i", 0.1973, 0.7284, 0.5412], ["H", "2i", 0.2478, 0.993, 0.3645], ["H", "2i", 0.2586, 0.5763, 0.9548], ["H", "2i", 0.2663, 0.3478, 0.3753], ["H", "2i", 0.3749, 0.8406, 0.6395], ["H", "2i", 0.3962, 0.8747, 0.3039], ["H", "2i", 0.4251, 0.7807, 0.9058], ["H", "2i", 0.4516, 0.4726, 0.5965], ["H", "2i", 0.4769, 0.6362, 0.2891], ["O", "2i", 0.1025, 0.2077, 0.5979], ["O", "2i", 0.2994, 0.8722, 0.498], ["O", "2i", 0.3785, 0.3017, 0.895], ["N", "2i", 0.0289, 0.8596, 0.2282], ["N", "2i", 0.1772, 0.143, 0.9392], ["S", "2i", 0.2418, 0.0311, 0.1553]]}}, "values": {"formation_energy_eV_per_atom": -0.221, "energy_above_hull_meV_per_atom": 196, "cohesive_energy_eV_per_atom": 4.89, "band_gap_eV": 2.58, "gap_is_direct": false, "least_direct_gap_eV": 2.66, "density_g_per_cm3": 1.5, "volume_Å3_per_atom": 9.36, "magnetic_order": "none", "covalent_groups_of_non_metals_per_formula_unit": {"C13H14N2O3S": 1}, "dimensions_of_bonding": 0, "is_polar": false, "nearest_neighbours_Å": {"H–N": 1.02, "C–H": 1.08, "C–O": 1.21, "C–N": 1.33, "C–C": 1.35, "C–S": 1.68}, "neighbours": {"C1, C5, C8, C9, C10, C12 and C13": "1 H at 1.08 to 1.09 Å and 2 C at 1.35 to 1.46 Å (C–C–C 120 to 127°)", "C2": "2 N at 1.33 and 1.37 Å (117° apart) and 1 S at 1.68 Å", "C3": "3 C (2 at 1.40 and 1 at 1.45 Å)", "C4": "2 O at 1.21 and 1.33 Å (125° apart) and 1 C at 1.51 Å", "C6": "2 H at 1.09 and 1.10 Å (106° apart), 1 N at 1.44 Å and 1 C at 1.51 Å (N–C–C 109°)", "C7": "3 H at 1.09 Å and 1 O at 1.44 Å", "C11": "1 O at 1.24 Å, 1 N at 1.39 Å and 1 C at 1.46 Å", "H1, H2, H4, H6, H7, H8, H9, H10, H11, H12, H13 and H14": "1 C at 1.08 to 1.10 Å", "H3": "1 N at 1.02 Å, facing 1 O at 1.79 Å (N–H···O 135°)", "H5": "1 N at 1.02 Å, facing 1 S at 2.36 Å (N–H···S 170°)", "O1 and O3": "1 C at 1.21 to 1.24 Å", "O2": "2 C at 1.33 and 1.44 Å (115° apart)", "N1 and N2": "1 H at 1.02 Å and 2 C at 1.33 to 1.44 Å (C–N–C 125 to 127°)", "S": "1 C at 1.68 Å"}, "lowest_mixture_of_other_formulas": [{"formula": "C", "share_of_atoms": 0.394}, {"formula": "(NH4)2S", "space_group": "Fm-3m", "share_of_atoms": 0.333, "formation_energy_eV_per_atom": -0.377, "structure_is_from": "OQMD"}, {"formula": "H2O", "space_group": "R-3", "share_of_atoms": 0.273, "formation_energy_eV_per_atom": -1.067, "structure_is_from": "the Materials Project"}], "energy_above_that_mixture_meV_per_atom": 196}, "measured": ["Measured at 298 K: a = 4.992 Å, b = 11.720 Å, c = 12.542 Å, α = 113.00°, β = 91.49° and γ = 96.26° (source paper unknown; COD 2227746). The relaxed volume is 7.8% smaller. In the measured cell, the relaxed fractional coordinates put every atom but H within 0.14 Å of its measured place, and every H within 0.28 Å. A measured place of H is often rough, above all where it was found with X-rays, which hardly see H and put it too near the atom that it is bonded to."], "notes_on_the_results": {"notes": ["DFT reaches this structure both by itself and after a learned potential has taken the relaxation's first steps. No distortion of lower symmetry was looked for, except any that an order of spins or orbitals brings, so the crystal may be unstable against one.", "Its volume ends 8% smaller than in the measured structure from which it began. The calculation leaves out thermal and zero-point expansion.", "The strongest bonds, judged by their lengths, form separate C₁₃H₁₄O₃N₂S groups, and the shortest contact between those is H–H at 2.24 Å. Between atoms other than H it is O–O at 3.14 Å.", "No moments survive from a start with parallel spins.", "The band gap is indirect, from the zone-boundary point k = (0.5, −0.5, 0) to the zone-boundary point k = (0, 0, 0.5). The least direct gap lies at the zone-boundary point k = (0, 0, 0.5). Here k is in the reciprocal axes of the conventional cell."]}, "run_times": {"relaxation_and_ground_state": ["The learned potential PET-MAD, first guess at the structure, which DFT may not use (66 atoms): 60 s on 4 vCPUs (AMD EPYC).", "r²SCAN+rVV10 single point, 2 runs (66 atoms, 16 k-points, spin-polarised): 8 to 31 s each on 16 vCPUs.", "r²SCAN+rVV10 relaxation, 5 runs (66 atoms): from 13 s (16 k-points, 8 steps) to 59 s (16 k-points, 16 steps) on 16 vCPUs, summing to 2.5 min.", "r²SCAN+rVV10 single point with band energies, 2 runs (66 atoms, 16 k-points): 29 s (bands at 38 k-points) and 39 s (bands at 79 k-points) on 16 vCPUs (Intel Xeon).", "Together these used 72 vCPU-minutes."]}}